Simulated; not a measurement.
{"formula": "Hf2MnRh", "space_group": "Fm-3m", "property": "relaxed structure and formation energy", "method": {"name": "r²SCAN", "program": "our DFT code", "known_error": "On alloys and other crystals with few anions or none in our tests, it missed measured formation enthalpies by 0.05 eV per atom and volumes by 1.5% on average. Its competing phases and elements may have used any of our builds. Put on one zero, their energies agreed within 0.13 meV per atom in nine of ten, but about one magnetic run in fifty ended in another state."}, "notes": ["A learned potential took the relaxation's first steps, and DFT finished it. No distortion of lower symmetry was looked for, except any that an order of spins or orbitals brings, so the crystal may be unstable against one.", "The values with spin–orbit coupling rest on a further run, with no atom moved. All the others leave it out. In our tests on six compounds, our DFT code and VASP differed by 0.01 eV per atom on average in the coupling's effect on the formation energy.", "The hull is built from a list of measured and predicted phases of these elements, in the same method. Most of those were relaxed by a learned potential and then loosely by DFT, which in a few left the potential's cell as it was.", "In our tests the cohesive energies of 22 transition metals missed by 0.4 eV per atom on average, and a compound carries its elements' errors in proportion.", "The states at the Fermi level are averaged over about 0.1 eV.", "The formation energy is relative to hcp Hf, antiferromagnetic δ-Mn (lower in r²SCAN than its usual form) and fcc Rh.", "The relaxed crystal is itself among the listed phases, one from the Materials Project."], "caution": "Some of these results are doubtful; see the notes after them.", "values": {"formation_energy_eV_per_atom": -0.484, "energy_above_hull_meV_per_atom": 64, "cohesive_energy_eV_per_atom": 5.83, "band_gap_eV": 0.0, "states_at_fermi_level_per_eV_per_atom": 0.25, "unenhanced_sommerfeld_coefficient_mJ_per_K2_per_mol_of_atoms": 0.59, "density_g_per_cm3": 13.07, "volume_Å3_per_atom": 16.35, "magnetic_order": "none", "formation_energy_with_spin_orbit_eV_per_atom": -0.496, "band_gap_with_spin_orbit_eV": 0.0, "states_at_fermi_level_with_spin_orbit_per_eV_per_atom": 0.21, "dimensions_of_bonding": 3, "is_polar": false, "nearest_neighbours_Å": {"Hf–Mn": 2.77, "Hf–Rh": 2.77}, "neighbours": {"Hf": "4 Mn at 2.77 Å, 4 Rh at 2.77 Å and 6 Hf at 3.20 Å", "Mn": "8 Hf at 2.77 Å and 6 Rh at 3.20 Å", "Rh": "8 Hf at 2.77 Å and 6 Mn at 3.20 Å"}, "lowest_mixture_of_other_formulas": [{"formula": "HfMn2", "space_group": "P6_3/mmc", "share_of_atoms": 0.375, "formation_energy_eV_per_atom": -0.192, "structure_is_from": "the Materials Project"}, {"formula": "Hf2Rh", "space_group": "Fd-3m", "share_of_atoms": 0.375, "formation_energy_eV_per_atom": -0.639, "structure_is_from": "the Materials Project"}, {"formula": "HfRh", "space_group": "Cmcm", "share_of_atoms": 0.25, "formation_energy_eV_per_atom": -0.946, "structure_is_by_analogy": true}], "energy_above_that_mixture_meV_per_atom": 64}, "structure": {"cell": {"a": 6.396}, "sites": [["Hf", "8c", 0.25, 0.25, 0.25], ["Mn", "4a", 0, 0, 0], ["Rh", "4b", 0.5, 0.5, 0.5]], "relaxed_in": "r²SCAN", "before_relaxation": {"source": "a calculated one from the Open Quantum Materials Database", "space_group": "Fm-3m", "cell": {"a": 6.413}, "sites": [["Hf", "8c", 0.25, 0.25, 0.25], ["Mn", "4a", 0, 0, 0], ["Rh", "4b", 0.5, 0.5, 0.5]]}}, "notes_on_the_results": {"notes": ["Another structure of this formula, one from OQMD in space group P4/mmm, lies 60 meV per atom below the crystal. That structure has a formation energy of −0.544 eV per atom and 16.3 Å³ per atom, and is listed with 4 atoms in its primitive cell. On its own mesh of k-points, that structure's gap is zero in r²SCAN.", "This is the lowest state found from five collinear starts. With the two compared states relaxed and with the full k-points, this state lies 270 meV per Mn below parallel spins.", "It has no gap, as the valence and conduction bands overlap, by at least 0.45 eV.", "With spin–orbit coupling it has no gap, as the valence and conduction bands overlap by at least 0.15 eV. Without it there is none, as they overlap by at least 0.45 eV. The two overlaps come from different k-points, so a change in them needn't all be the coupling's."]}, "run_times": {"relaxation_and_ground_state": ["The learned potential PET-OMat, first guess at the structure, which DFT may not use (4 atoms): 10 s on 4 vCPUs (AMD EPYC).", "Our DFT code, r²SCAN single point, 10 runs: from 5 s (4 atoms, 5×5×5 k-mesh, spin-polarised) to 49 s (8 atoms, 256 k-points, spin-polarised, light settings) on 4 vCPUs (Intel Xeon), summing to 3.6 min.", "Our DFT code, r²SCAN relaxation, 3 runs (4 atoms): from 7 s (8×8×8 k-mesh, 4 steps) to 21 s (15×15×15 k-mesh, 4 steps) on 4 vCPUs (Intel Xeon), summing to 40 s.", "Our DFT code, r²SCAN relaxation (4 atoms, 15×15×15 k-mesh, spin-polarised, 4 steps): 29 s on 16 vCPUs (Intel Xeon).", "Our DFT code, r²SCAN single point, 2 runs (4 atoms, spin-polarised, light settings): 10 s (432 k-points) and 12 s (8×8×8 k-mesh) on 4 vCPUs (Intel Xeon).", "Our DFT code, r²SCAN single point with band energies, 4 runs (4 atoms, 9×9×9 k-mesh): from 6 s (bands at 12 k-points) to 14 s (bands at 378 k-points) on 4 vCPUs (Intel Xeon), summing to 38 s.", "Our DFT code, r²SCAN single point with density of states (4 atoms, 13×13×13 k-mesh): 11 s on 4 vCPUs (Intel Xeon).", "Our DFT code, r²SCAN+SOC single point with density of states (4 atoms, 13×13×13 k-mesh): 13 s on 16 vCPUs (Intel Xeon).", "Our DFT code, r²SCAN+SOC single point with band energies (4 atoms, 13×13×13 k-mesh, bands at 10 k-points): 26 s on 4 vCPUs (Intel Xeon).", "Together these used 36 vCPU-minutes."]}}